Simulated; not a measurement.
{"formula": "Ba2SnGeSe5", "space_group": "Cmc2_1", "property": "band gap", "method": {"name": "HSE06, without phonons or spin–orbit coupling, but for the values that name the coupling", "program": "dft", "known_error": "In our tests HSE06 closed several narrow gaps, of up to 0.3 eV, and an optical one of 0.75 eV. A zero can also be false where the real crystal has a lower symmetry."}, "notes": ["The calculation keeps the crystal's symmetry, so it could miss a gap that needs orbitals or charges to order, or atoms to pair."], "structure": {"cell": {"a": 4.332, "b": 18.647, "c": 13.192}, "sites": [["Ba", "4a", 0, 0.1196, 0], ["Ba", "4a", 0, 0.1276, 0.3554], ["Sn", "4a", 0, 0.205, 0.6502], ["Ge", "4a", 0, 0.4432, 0.263], ["Se", "4a", 0, 0.0267, 0.6765], ["Se", "4a", 0, 0.2942, 0.0089], ["Se", "4a", 0, 0.3204, 0.3149], ["Se", "4a", 0, 0.3472, 0.6759], ["Se", "4a", 0, 0.4963, 0.9205]], "relaxed_in": "r²SCAN+rVV10", "starting_structure": "a calculated one from the Alexandria database"}, "values": {"band_gap_eV": 0.0, "band_gap_with_spin_orbit_eV": 0.0}, "ground_state": {"method": "r²SCAN+rVV10", "program": "dft", "energy_above_hull_meV_per_atom": 52, "band_gap_eV": 0.0, "band_gap_with_spin_orbit_eV": 0.0, "magnetic_order": "none"}, "notes_on_the_results": {"notes": ["When HSE06 is made self-consistent with spin–orbit coupling, there is still no gap."]}, "run_times": {"this_property": ["HSE06 single point with band energies (18 atoms, 40 k-points, bands at 3 k-points): 64 s on 32 vCPUs (AMD EPYC).", "r²SCAN+SOC single point with band energies (18 atoms, 81 k-points, with a search for the band edges over many further k-points): 40 s on 16 vCPUs (AMD EPYC).", "HSE06+SOC single point with band energies (18 atoms, 40 k-points, bands at 2 k-points): 37 min on 8 vCPUs (AMD EPYC).", "r²SCAN single point (18 atoms, 20 k-points): 21 s on 4 vCPUs (AMD EPYC).", "r²SCAN single point (18 atoms, 180 k-points): 30 s on 16 vCPUs (AMD EPYC).", "r²SCAN single point with band energies (18 atoms, 120 k-points, bands at 99 k-points): 59 s on 16 vCPUs (AMD EPYC).", "Together these used 6.1 vCPU-hours."]}}